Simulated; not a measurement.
{"formula": "Tl3YSn2Se6", "space_group": "C2/m", "property": "optical response and colour of a metal", "method": {"name": "r²SCAN+rVV10", "program": "dft", "known_error": "In our tests on 21 metals, its reflectance near 633 nm missed the measured one by 4 percentage points in the median, but by 19 to 28 in copper, TiN and AuAl₂, and in an earlier test by 38 in VN."}, "notes": ["The spectrum is that of independent particles, without local fields or spin–orbit coupling. The free electrons' damping isn't calculated, but taken as 0.1 eV. The transitions between bands are smeared by 0.1 eV, and their lifetimes, which would smooth peaks and dips, are left out.", "A reflectance is a flat surface's at normal incidence, and the colour is that of its mirror reflection in daylight. They and ε are means over polarisations. The film is free-standing and has that mean ε, and the sunlight is AM1.5G. The sphere is far smaller than the wavelength, and a value for a range is a mean over photon energy.", "The lowest plasmon is taken as the first energy at which ε₁ rises through zero with an ε₂ under 2, or under 5 if that zero is sharp. The strongest peak of energy loss can lie far higher. Over 8 eV ε₁ often grazes zero, so the plasmon can be many eV wide, and another zero could have counted. Its energy hasn't been tested against measurement."], "structure": {"cell": {"a": 7.084, "b": 12.354, "c": 8.016, "beta": 107.32}, "sites": [["Tl", "2a", 0, 0, 0], ["Tl", "4g", 0, 0.3345, 0], ["Y", "2d", 0, 0.5, 0.5], ["Sn", "4h", 0, 0.1671, 0.5], ["Se", "4i", 0.2319, 0, 0.7047], ["Se", "8j", 0.2385, 0.3329, 0.7094]], "relaxed_in": "r²SCAN+rVV10", "starting_structure": "a calculated one from the Alexandria database"}, "values": {"unscreened_plasma_energy_of_free_electrons_eV": 2.08, "least_unscreened_plasma_energy_over_polarisations_eV": 1.75, "polarisation_of_plasmon_and_onset": "in the direction in which the crystal conducts best", "lowest_plasmon_eV": 15.05, "interband_onset_eV": null, "reflectance_percent": {"450 nm": 37, "550 nm": 34, "633 nm": 35, "650 nm": 34}, "permittivity_at_633_nm": {"ε1": 11, "ε2": 7.4}, "interband_ε2": {"0.5 eV": 8.7, "0.75 eV": 2.7, "1 eV": 2.6, "1.25 eV": 5.0, "1.5 eV": 4.9, "2 eV": 7.6, "3 eV": 10, "5 eV": 9.6}, "colour_CIELAB": {"L*": 65, "a*": 2, "b*": -3, "C*": 3}, "sunlight_absorbed_by_an_opaque_piece_percent": 66, "daylight_through_a_10_nm_film_percent": 43, "width_of_hyperbolic_range_eV": 0.0, "absorption_of_a_small_sphere_in_water_um2_per_um3": {"400 to 700 nm": 8.4, "700 to 1350 nm": 3.4}, "mean_interband_ε2_from_800_to_2500_nm": 3.9}, "ground_state": {"method": "r²SCAN+rVV10", "program": "dft", "energy_above_hull_meV_per_atom": 40, "magnetic_order": "none"}, "notes_on_the_results": {"notes": ["The free electrons' plasma energy is 2.08 eV (2.5 at 28° from a, 1.9 along b and 1.8 at 45° from c). The plasmon is given for light polarised in the direction in which the crystal conducts best. That polarisation's ε₁ first rises through zero at 0.78 eV, but with an ε₂ of 3.7 that is too damped to count as a plasmon. With such a loss a zero counts only if its width is under a fifth of its energy, and this one's width is 0.19 eV, which depends on the assumed damping. The lowest zero that is sharp, or has little loss, is the plasmon at 15.05 eV.", "Up to 8 eV, the mean ε₂ of the transitions between bands has a local peak of 15 at 4.2 eV. For light polarised in the direction in which the crystal conducts best, the ε₂ of the transitions between bands is already over 1 at 0.3 eV, the lowest energy that is looked at, so no onset is given. A clear window, in which it stays under 1 just above the plasmon, is looked for only where the plasmon lies under 5 eV.", "At 633 nm, depending on the polarisation, the reflectance runs from 33 to 37%, a contrast of 4 points.", "Between 0.5 and 5 eV, a small sphere of it in water absorbs with its most prominent peak at 0.68 eV, where its cross-section for each volume is 13 μm² per μm³ and ε is −4.8 + 4.5i for the polarisation that absorbs most. By 5 eV that cross-section has risen further, to 56. The sphere's plasmon needs ε₁ near −3.5 and a small ε₂.", "From 4.04 eV to 4.52 eV, ε₁ is negative for one polarisation and positive for another, and that is the widest of several such stretches. But to count as hyperbolic it has to be larger in size than ε₂ in both, and no such range is 0.05 eV wide. Within that stretch it comes nearest at 4.33 eV, where ε is −3.4 + 15i perpendicular to the ab plane and 3.5 + 15i along a."]}, "run_times": {"this_property": ["r²SCAN+rVV10 single point with independent-particle optics (12 atoms, 180 k-points, 185 bands, k·p interpolation between the k-points): 1.7 min on 16 vCPUs (Intel Xeon)."]}}